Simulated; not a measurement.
{"formula": "Sr2CrO4Cl", "space_group": "Pbcm", "property": "effective masses", "method": {"name": "r²SCAN+U without spin–orbit coupling or phonons, as the bare bands' conductivity masses, averaged over each edge's carriers at 300 K", "program": "The DFT code and BoltzTraP2 26.3.1"}, "notes": ["A carrier's mass is the harmonic mean over directions.", "The distance to the next band is the least at one k-point, among the states within 0.1 eV of the edge.", "A density-of-states mass is that of one band with both spins which would hold as many carriers.", "The moments are held in their order, which a real crystal may have lost at 300 K. Another order, even of nearly the same energy, can halve or double a heavy mass.", "Values are capped at 50 mₑ. A heavier mass is only rough, and the interpolation's noise can make it far too light.", "These masses can depend strongly on the U, and with the same U two codes differed by a quarter in one of our tests. Real carriers in such a crystal may hop as small polarons, which are left out.", "Coordinates of k are in the reciprocal axes of the conventional cell.", "The remaining notes are on the crystal's structure and ground state.", "r²SCAN+U can choose the wrong magnetic order, or give one to a crystal that really has none."], "caution": "Some of these results are doubtful; see the notes after them.", "values": {"electron_mass_mₑ": 4.6, "electron_masses_by_direction_mₑ": {"along c": 2.8, "along b": 3.6, "along a": "over 50"}, "electron_density_of_states_mass_mₑ": 4.2, "effective_density_of_conduction_states_at_300_K_per_cm3": 2.2e+20, "conduction_bottom_at": "Γ", "distance_to_the_next_conduction_band_of_its_spin_eV": 0.01, "distance_to_the_conduction_bottom_of_the_other_spin_eV": 0.87, "hole_mass_mₑ": 21, "hole_masses_by_direction_mₑ": {"along b": 18, "along c": 22, "along a": 23}, "hole_density_of_states_mass_mₑ": 11, "effective_density_of_valence_states_at_300_K_per_cm3": 8.6e+20, "valence_top_at": "near k = (0.5, 0.35, 0)", "distance_to_the_next_valence_band_of_its_spin_eV": 0.0, "distance_to_the_valence_top_of_the_other_spin_eV": 2.06}, "structure": {"cell": {"a": 6.515, "b": 7.472, "c": 11.429}, "sites": [["Sr", "4c", 0.1216, 0.25, 0], ["Sr", "4d", 0.3651, 0.534, 0.25], ["Cr", "4c", 0.6238, 0.25, 0], ["Cl", "4d", 0.023, 0.8283, 0.25], ["O", "8e", 0.2175, 0.5773, 0.0327], ["O", "8e", 0.4648, 0.2317, 0.6178]], "relaxed_in": "r²SCAN+U (U = 1 eV on Cr)", "starting_structure": "a calculated one from the Materials Project"}, "ground_state": {"method": "r²SCAN+U", "program": "dft", "energy_above_hull_meV_per_atom": 0, "magnetic_order": "ferromagnetic", "kind_of_order_is_decided_in_this_method": false}, "notes_on_the_results": {"notes": ["Electrons, whose edge lies at Γ: 2.75 mₑ along c, 3.59 along b and 150 along a, with a harmonic mean of 4.62. Their density-of-states mass, that of one band with both spins which would hold as many carriers as all their valleys do, is 4.21 mₑ. At the edge's own wavevector, the next band of its spin lies 0.21 eV higher. Among the states within 0.1 eV of the edge, that vertical distance falls to about 0.01 eV. The other spin's edge lies about 0.87 eV higher.", "HSE06 puts the conduction bottom at zone-boundary point k = (0.5, 0, 0), so the electrons' masses may differ from these.", "The gap of these bands, 0.60 eV, is well under HSE06's, 2.38, but HSE06 can overstate the gaps of such compounds, so either may be the nearer.", "The real crystal may be a metal, without these band edges.", "The remaining notes are on the crystal's structure and ground state.", "The magnetic order is undecided, since the lowest states are too close to rank with confidence.", "The gap depends on the order: in r²SCAN+U and on the same k-points, another state, with opposed spins and no net moment, has a gap that is 0.07 eV wider.", "In our tests on oxides of tetravalent or pentavalent Cr, so narrow a gap in r²SCAN with a U was typically a quarter of HSE06's. So it may be several times too narrow, though the only one that we could set against measurement was too wide."], "on_the_method": {"known_error": "We have no test on magnets or on bands as narrow as its electrons' and holes', whose masses depend strongly on the functional and the U, and whose real carriers often hop as small polarons."}}, "run_times": {"this_property": ["r²SCAN+U single point with band energies, 6 runs (32 atoms, 72 k-points, spin-polarised): from 26 s (bands at 2 k-points) to 3.3 min (bands at 320 k-points) on 16 vCPUs (AMD EPYC), summing to 11 min.", "BoltzTraP2, band interpolation and Boltzmann transport (32 atoms, 8 bands, 256 irreducible k-points): 4 s on 4 vCPUs (Intel Xeon).", "Together these used 2.9 vCPU-hours."]}}